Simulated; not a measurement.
{"material": "amorphous Tb₀.₉B₀.₁O₁.₅ on 4H-SiC", "family": "amorphous insulators on GaN and silicon carbide", "design": {"channel": "4H-SiC", "host": "Tb", "guest": "B", "share": 0.1, "nitrogen": 0}, "what": "one periodic stack of amorphous Tb₀.₉B₀.₁O₁.₅ and 4H-SiC(0001), with two interfaces", "formula": "Tb34B4C120H24O69Si120", "method": "Quenched from the melt with the learned potential PET-MAD, and partly relaxed in r²SCAN (our DFT code) with the channel's inner planes held. The barriers use this stack's line-up, HSE06 edges for the channel, and dielectric-dependent PBE0 edges for the vibrating glass. The channel is two mirrored halves, whose backs are capped with hydrogen and face each other across a gap.", "check_against_measurements": {"summary": "Barriers for holes were compared with 18 photoemission values from three groups, mostly of simple oxides on GaN. A change of insulator within one group's values was 0.63 eV off, against 1.03 eV for predicting no change, but among the metal oxides alone it was hardly better than predicting no change. Barriers for electrons failed the same check (1.6 eV off, no better than no change), and oxynitrides, the interface's own dipole and the other properties are unchecked.", "properties": {"barrier for holes": {"bar": "missed, with an error in a change of 0.63 eV, where 0.5 was allowed and predicting no change gives 1.03", "least_change_taken_as_resolved": "0.65 eV"}}, "failed": {"barrier for electrons": "an error in a change of 1.63 eV, against a bar of 0.50 and 1.60 for predicting no change"}}, "known_limit": "Against 12 measured cases on GaN and SiC, ten of this method's conduction edges were within about 0.8 eV, as often high as low. MgO's was about 3 eV too low, and that of an oxide of Al and Ti 1.5 eV too high. So a change in the barrier for electrons between insulators was no better than predicting none. Where our DFT code holds a lanthanide's 4f shell in the core, it uses pslibrary's PAW files with an added f projector. That projector was set by agreement with VASP, so a repeat in VASP isn't wholly independent.", "caveats": ["The learned potential treated Tb as Y. DFT has Tb with its 4f shell in the core, so the edges leave out any 4f levels.", "By our own rule, a cell is partly crystallised if its cations' strongest Bragg peak is over half a perfect crystal's. Glassy ones have 0.15 to 0.4 of it, and some lie between.", "The hybrid's gaps of these glasses can miss those of real films by about 2 eV either way. Silica's is 9.9 eV against a measured 8.9 (Afanas'ev and Stesmans, 2000), and MgO's barriers on GaN are 2.3 eV for holes and 0.1 for electrons, against a measured 1.2 and 2.8 (Supardan and colleagues, 2019)."], "quench_ps": 13.8, "partly_crystallised": false, "strongest_bragg_peak_of_the_cations": 0.483, "barriers_ev": {"electrons": -0.12, "holes": 2.726}, "r2scan_gap_at_one_k_point_ev": 1.833, "largest_force_left_ev_angstrom": 0.14, "structure_from_learned_potential": {"lattice_angstrom": [[9.228, 5.328, 0.0], [-9.228, 5.328, 0.0], [0.0, 0.0, 45.327]], "sites_fractional": [["Si", 0.9966, 0.507, 0.6052], ["Si", 0.1681, 0.8359, 0.6048], ["Si", 0.0014, 0.0011, 0.6042], ["Si", 0.1684, 0.3372, 0.6057], ["Si", 0.3359, 0.6708, 0.6063], ["Si", 0.3339, 0.1667, 0.603], ["Si", 0.4999, 0.5032, 0.603], ["Si", 0.6706, 0.8355, 0.6045], ["Si", 0.4998, 0.9986, 0.6055], ["Si", 0.6651, 0.3322, 0.6047], ["Si", 0.8317, 0.6656, 0.603], ["Si", 0.8325, 0.1662, 0.6051], ["C", 0.1673, 0.6681, 0.5916], ["C", 0.3339, 0.9998, 0.5903], ["C", 0.1667, 0.1698, 0.5908], ["C", 0.3321, 0.5026, 0.591], ["C", 0.5018, 0.8334, 0.5911], ["C", 0.5007, 0.3352, 0.5903], ["C", 0.6677, 0.6683, 0.59], ["C", 0.8356, 0.0022, 0.5905], ["C", 0.6666, 0.1669, 0.5909], ["C", 0.8307, 0.4987, 0.5901], ["C", 0.0002, 0.8336, 0.5906], ["C", 0.0003, 0.3379, 0.5929], ["Si", 0.167, 0.6668, 0.5495], ["Si", 0.3335, 0.9996, 0.549], ["Si", 0.1665, 0.1675, 0.5491], ["Si", 0.3326, 0.5004, 0.5492], ["Si", 0.5001, 0.8332, 0.5494], ["Si", 0.5004, 0.3335, 0.5488], ["Si", 0.6669, 0.6672, 0.5487], ["Si", 0.8334, 0.0003, 0.5491], ["Si", 0.6664, 0.1664, 0.5493], ["Si", 0.8328, 0.4993, 0.5487], ["Si", 0.0002, 0.8335, 0.549], ["Si", 0.0001, 0.3344, 0.5498], ["C", 0.1667, 0.5, 0.5353], ["C", 0.3333, 0.8333, 0.5353], ["C", 0.1667, 1.0, 0.5353], ["C", 0.3333, 0.3333, 0.5353], ["C", 0.5, 0.6667, 0.5353], ["C", 0.5, 0.1667, 0.5353], ["C", 0.6667, 0.5, 0.5353], ["C", 0.8333, 0.8333, 0.5353], ["C", 0.6667, 1.0, 0.5353], ["C", 0.8333, 0.3333, 0.5353], ["C", 0.0, 0.6667, 0.5353], ["C", 0.0, 0.1667, 0.5353], ["Si", 0.1667, 0.5, 0.4935], ["Si", 0.3333, 0.8333, 0.4935], ["Si", 0.1667, 1.0, 0.4935], ["Si", 0.3333, 0.3333, 0.4935], ["Si", 0.5, 0.6667, 0.4935], ["Si", 0.5, 0.1667, 0.4935], ["Si", 0.6667, 0.5, 0.4935], ["Si", 0.8333, 0.8333, 0.4935], ["Si", 0.6667, 1.0, 0.4935], ["Si", 0.8333, 0.3333, 0.4935], ["Si", 0.0, 0.6667, 0.4935], ["Si", 0.0, 0.1667, 0.4935], ["C", 0.1667, 0.6667, 0.4796], ["C", 0.3333, 0.0, 0.4796], ["C", 0.1667, 0.1667, 0.4796], ["C", 0.3333, 0.5, 0.4796], ["C", 0.5, 0.8333, 0.4796], ["C", 0.5, 0.3333, 0.4796], ["C", 0.6667, 0.6667, 0.4796], ["C", 0.8333, 0.0, 0.4796], ["C", 0.6667, 0.1667, 0.4796], ["C", 0.8333, 0.5, 0.4796], ["C", 0.0, 0.8333, 0.4796], ["C", 0.0, 0.3333, 0.4796], ["Si", 0.1667, 0.6667, 0.4379], ["Si", 0.3333, 0.0, 0.4379], ["Si", 0.1667, 0.1667, 0.4379], ["Si", 0.3333, 0.5, 0.4379], ["Si", 0.5, 0.8333, 0.4379], ["Si", 0.5, 0.3333, 0.4379], ["Si", 0.6667, 0.6667, 0.4379], ["Si", 0.8333, 0.0, 0.4379], ["Si", 0.6667, 0.1667, 0.4379], ["Si", 0.8333, 0.5, 0.4379], ["Si", 0.0, 0.8333, 0.4379], ["Si", 0.0, 0.3333, 0.4379], ["C", 1.0, 0.5, 0.4242], ["C", 0.1667, 0.8333, 0.4242], ["C", 0.0, 0.0, 0.4242], ["C", 0.1667, 0.3333, 0.4242], ["C", 0.3333, 0.6667, 0.4242], ["C", 0.3333, 0.1667, 0.4242], ["C", 0.5, 0.5, 0.4242], ["C", 0.6667, 0.8333, 0.4242], ["C", 0.5, 1.0, 0.4242], ["C", 0.6667, 0.3333, 0.4242], ["C", 0.8333, 0.6667, 0.4242], ["C", 0.8333, 0.1667, 0.4242], ["Si", 1.0, 0.5, 0.3824], ["Si", 0.1667, 0.8333, 0.3824], ["Si", 0.0, 0.0, 0.3824], ["Si", 0.1667, 0.3333, 0.3824], ["Si", 0.3333, 0.6667, 0.3824], ["Si", 0.3333, 0.1667, 0.3824], ["Si", 0.5, 0.5, 0.3824], ["Si", 0.6667, 0.8333, 0.3824], ["Si", 0.5, 1.0, 0.3824], ["Si", 0.6667, 0.3333, 0.3824], ["Si", 0.8333, 0.6667, 0.3824], ["Si", 0.8333, 0.1667, 0.3824], ["C", 0.1667, 0.6667, 0.3685], ["C", 0.3333, 0.0, 0.3685], ["C", 0.1667, 0.1667, 0.3685], ["C", 0.3333, 0.5, 0.3685], ["C", 0.5, 0.8333, 0.3685], ["C", 0.5, 0.3333, 0.3685], ["C", 0.6667, 0.6667, 0.3685], ["C", 0.8333, 0.0, 0.3685], ["C", 0.6667, 0.1667, 0.3685], ["C", 0.8333, 0.5, 0.3685], ["C", 0.0, 0.8333, 0.3685], ["C", 0.0, 0.3333, 0.3685], ["H", 0.1667, 0.6667, 0.3449], ["H", 0.3333, 0.0, 0.3449], ["H", 0.1667, 0.1667, 0.3449], ["H", 0.3333, 0.5, 0.3449], ["H", 0.5, 0.8333, 0.3449], ["H", 0.5, 0.3333, 0.3449], ["H", 0.6667, 0.6667, 0.3449], ["H", 0.8333, 0.0, 0.3449], ["H", 0.6667, 0.1667, 0.3449], ["H", 0.8333, 0.5, 0.3449], ["H", 0.0, 0.8333, 0.3449], ["H", 0.0, 0.3333, 0.3449], ["Si", 0.0027, 0.4989, 0.9998], ["Si", 0.1682, 0.8344, 0.0001], ["Si", 0.0054, 0.0001, 0.9989], ["Si", 0.1617, 0.3268, 0.0009], ["Si", 0.3342, 0.6682, 0.9986], ["Si", 0.3363, 0.1699, 0.0001], ["Si", 0.5007, 0.4998, 0.9994], ["Si", 0.6694, 0.8336, 0.9978], ["Si", 0.5025, 0.0066, 0.9987], ["Si", 0.6684, 0.3393, 0.0003], ["Si", 0.8391, 0.667, 0.9996], ["Si", 0.8321, 0.1697, 0.9998], ["C", 0.1692, 0.6677, 0.0134], ["C", 0.3352, 0.0012, 0.0135], ["C", 0.1675, 0.1651, 0.0144], ["C", 0.3322, 0.4994, 0.0126], ["C", 0.5027, 0.836, 0.0119], ["C", 0.5011, 0.3363, 0.0143], ["C", 0.6694, 0.6676, 0.0125], ["C", 0.8354, 0.001, 0.0119], ["C", 0.6669, 0.1697, 0.0138], ["C", 0.8374, 0.5022, 0.0141], ["C", 0.0017, 0.8341, 0.0138], ["C", 0.999, 0.3322, 0.0144], ["Si", 0.1673, 0.6669, 0.0552], ["Si", 0.3339, 0.0001, 0.0553], ["Si", 0.1666, 0.166, 0.0557], ["Si", 0.3331, 0.5, 0.055], ["Si", 0.5005, 0.8339, 0.0547], ["Si", 0.5001, 0.334, 0.0556], ["Si", 0.6673, 0.6669, 0.0549], ["Si", 0.8336, 0.9999, 0.0547], ["Si", 0.6665, 0.167, 0.0554], ["Si", 0.8342, 0.5005, 0.0555], ["Si", 0.0002, 0.8335, 0.0554], ["Si", 0.9995, 0.333, 0.0557], ["C", 0.1667, 0.5, 0.0693], ["C", 0.3333, 0.8333, 0.0693], ["C", 0.1667, 1.0, 0.0693], ["C", 0.3333, 0.3333, 0.0693], ["C", 0.5, 0.6667, 0.0693], ["C", 0.5, 0.1667, 0.0693], ["C", 0.6667, 0.5, 0.0693], ["C", 0.8333, 0.8333, 0.0693], ["C", 0.6667, 1.0, 0.0693], ["C", 0.8333, 0.3333, 0.0693], ["C", 0.0, 0.6667, 0.0693], ["C", 0.0, 0.1667, 0.0693], ["Si", 0.1667, 0.5, 0.1111], ["Si", 0.3333, 0.8333, 0.1111], ["Si", 0.1667, 1.0, 0.1111], ["Si", 0.3333, 0.3333, 0.1111], ["Si", 0.5, 0.6667, 0.1111], ["Si", 0.5, 0.1667, 0.1111], ["Si", 0.6667, 0.5, 0.1111], ["Si", 0.8333, 0.8333, 0.1111], ["Si", 0.6667, 1.0, 0.1111], ["Si", 0.8333, 0.3333, 0.1111], ["Si", 0.0, 0.6667, 0.1111], ["Si", 0.0, 0.1667, 0.1111], ["C", 0.1667, 0.6667, 0.125], ["C", 0.3333, 0.0, 0.125], ["C", 0.1667, 0.1667, 0.125], ["C", 0.3333, 0.5, 0.125], ["C", 0.5, 0.8333, 0.125], ["C", 0.5, 0.3333, 0.125], ["C", 0.6667, 0.6667, 0.125], ["C", 0.8333, 0.0, 0.125], ["C", 0.6667, 0.1667, 0.125], ["C", 0.8333, 0.5, 0.125], ["C", 0.0, 0.8333, 0.125], ["C", 0.0, 0.3333, 0.125], ["Si", 0.1667, 0.6667, 0.1667], ["Si", 0.3333, 0.0, 0.1667], ["Si", 0.1667, 0.1667, 0.1667], ["Si", 0.3333, 0.5, 0.1667], ["Si", 0.5, 0.8333, 0.1667], ["Si", 0.5, 0.3333, 0.1667], ["Si", 0.6667, 0.6667, 0.1667], ["Si", 0.8333, 0.0, 0.1667], ["Si", 0.6667, 0.1667, 0.1667], ["Si", 0.8333, 0.5, 0.1667], ["Si", 0.0, 0.8333, 0.1667], ["Si", 0.0, 0.3333, 0.1667], ["C", 1.0, 0.5, 0.1804], ["C", 0.1667, 0.8333, 0.1804], ["C", 0.0, 0.0, 0.1804], ["C", 0.1667, 0.3333, 0.1804], ["C", 0.3333, 0.6667, 0.1804], ["C", 0.3333, 0.1667, 0.1804], ["C", 0.5, 0.5, 0.1804], ["C", 0.6667, 0.8333, 0.1804], ["C", 0.5, 1.0, 0.1804], ["C", 0.6667, 0.3333, 0.1804], ["C", 0.8333, 0.6667, 0.1804], ["C", 0.8333, 0.1667, 0.1804], ["Si", 1.0, 0.5, 0.2222], ["Si", 0.1667, 0.8333, 0.2222], ["Si", 0.0, 0.0, 0.2222], ["Si", 0.1667, 0.3333, 0.2222], ["Si", 0.3333, 0.6667, 0.2222], ["Si", 0.3333, 0.1667, 0.2222], ["Si", 0.5, 0.5, 0.2222], ["Si", 0.6667, 0.8333, 0.2222], ["Si", 0.5, 1.0, 0.2222], ["Si", 0.6667, 0.3333, 0.2222], ["Si", 0.8333, 0.6667, 0.2222], ["Si", 0.8333, 0.1667, 0.2222], ["C", 0.1667, 0.6667, 0.2361], ["C", 0.3333, 0.0, 0.2361], ["C", 0.1667, 0.1667, 0.2361], ["C", 0.3333, 0.5, 0.2361], ["C", 0.5, 0.8333, 0.2361], ["C", 0.5, 0.3333, 0.2361], ["C", 0.6667, 0.6667, 0.2361], ["C", 0.8333, 0.0, 0.2361], ["C", 0.6667, 0.1667, 0.2361], ["C", 0.8333, 0.5, 0.2361], ["C", 0.0, 0.8333, 0.2361], ["C", 0.0, 0.3333, 0.2361], ["H", 0.1667, 0.6667, 0.2597], ["H", 0.3333, 0.0, 0.2597], ["H", 0.1667, 0.1667, 0.2597], ["H", 0.3333, 0.5, 0.2597], ["H", 0.5, 0.8333, 0.2597], ["H", 0.5, 0.3333, 0.2597], ["H", 0.6667, 0.6667, 0.2597], ["H", 0.8333, 0.0, 0.2597], ["H", 0.6667, 0.1667, 0.2597], ["H", 0.8333, 0.5, 0.2597], ["H", 0.0, 0.8333, 0.2597], ["H", 0.0, 0.3333, 0.2597], ["O", 0.9213, 0.3759, 0.7941], ["Tb", 0.7189, 0.9644, 0.7409], ["Tb", 0.9977, 0.6183, 0.8029], ["Tb", 0.1773, 0.6846, 0.6758], ["O", 0.4162, 0.3147, 0.8441], ["Tb", 0.2228, 0.798, 0.8611], ["O", 0.1447, 0.3089, 0.9648], ["O", 0.4627, 0.875, 0.8555], ["O", 0.7214, 0.8249, 0.8564], ["O", 0.8096, 0.1679, 0.7046], ["O", 0.1504, 0.9562, 0.7563], ["O", 0.4721, 0.1727, 0.9061], ["O", 0.6769, 0.2838, 0.7524], ["O", 0.8296, 0.1583, 0.641], ["Tb", 0.4607, 0.1463, 0.8553], ["O", 0.887, 0.4188, 0.9037], ["O", 0.6843, 0.8335, 0.6403], ["O", 0.5647, 0.5226, 0.6988], ["Tb", 0.1779, 0.0105, 0.6707], ["Tb", 0.4814, 0.6721, 0.86], ["O", 0.6988, 0.2521, 0.8516], ["O", 0.9635, 0.1711, 0.853], ["O", 0.3398, 0.6692, 0.9618], ["O", 0.2285, 0.7981, 0.8091], ["Tb", 0.7863, 0.4936, 0.8704], ["O", 0.0074, 0.0009, 0.6403], ["Tb", 0.4877, 0.3428, 0.6682], ["Tb", 0.4717, 0.8877, 0.8007], ["O", 0.5003, 0.6677, 0.8107], ["O", 0.4522, 0.0967, 0.8071], ["O", 0.0185, 0.0028, 0.9624], ["O", 0.3373, 0.1717, 0.9647], ["Tb", 0.6541, 0.1538, 0.6705], ["O", 0.8278, 0.1757, 0.9634], ["O", 0.0091, 0.4979, 0.9641], ["O", 0.0065, 0.9896, 0.7044], ["Tb", 0.3862, 0.0358, 0.7352], ["Tb", 0.0274, 0.3961, 0.8704], ["O", 0.8701, 0.6976, 0.8974], ["O", 0.8492, 0.6678, 0.9629], ["O", 0.3338, 0.1659, 0.6387], ["Tb", 0.5241, 0.6757, 0.6724], ["O", 0.213, 0.0029, 0.8554], ["Tb", 0.719, 0.0375, 0.8595], ["B", 0.2177, 0.3577, 0.6709], ["O", 0.0642, 0.0446, 0.9011], ["O", 0.9303, 0.1584, 0.7555], ["Tb", 0.6748, 0.3123, 0.8003], ["Tb", 0.1425, 0.1694, 0.74], ["Tb", 0.6803, 0.6439, 0.9332], ["Tb", 0.1911, 0.9978, 0.8033], ["Tb", 0.9016, 0.3508, 0.7413], ["O", 0.1666, 0.8365, 0.6408], ["Tb", 0.7285, 0.7011, 0.7994], ["Tb", 0.9462, 0.1855, 0.8025], ["Tb", 0.2073, 0.2379, 0.8716], ["O", 0.667, 0.8254, 0.9606], ["Tb", 0.9435, 0.8794, 0.8669], ["O", 0.2073, 0.4039, 0.7388], ["Tb", 0.8529, 0.0078, 0.6725], ["O", 0.03, 0.5905, 0.8534], ["O", 0.7062, 0.0439, 0.908], ["O", 0.1655, 0.2005, 0.7963], ["O", 0.966, 0.8304, 0.8182], ["O", 0.2583, 0.4625, 0.8497], ["O", 0.6135, 0.4309, 0.9057], ["O", 0.8318, 0.6518, 0.6394], ["O", 0.4981, 0.5102, 0.6387], ["O", 0.7127, 0.0308, 0.808], ["O", 0.9468, 0.6487, 0.6842], ["B", 0.19, 0.474, 0.7164], ["O", 0.3684, 0.2312, 0.7447], ["O", 0.2253, 0.8771, 0.7026], ["O", 0.4915, 0.6602, 0.9085], ["O", 0.6533, 0.8691, 0.6977], ["O", 0.2206, 0.8115, 0.908], ["O", 0.3561, 0.312, 0.9097], ["O", 0.7771, 0.5314, 0.8228], ["O", 0.7869, 0.8058, 0.7564], ["O", 0.1609, 0.8334, 0.9639], ["O", 0.5683, 0.4661, 0.7843], ["Tb", 0.9721, 0.14, 0.9346], ["O", 0.4997, 0.5042, 0.9628], ["Tb", 0.3666, 0.4144, 0.8066], ["Tb", 0.9679, 0.7847, 0.7308], ["O", 0.2534, 0.4881, 0.687], ["O", 0.9827, 0.5378, 0.6421], ["O", 0.1205, 0.3365, 0.9053], ["O", 0.5022, 0.9278, 0.754], ["Tb", 0.5093, 0.8553, 0.9338], ["B", 0.4814, 0.3082, 0.9088], ["B", 0.9123, 0.6109, 0.6558], ["O", 0.3395, 0.6771, 0.6425], ["O", 0.1719, 0.3485, 0.6424], ["O", 0.6703, 0.3519, 0.9649], ["O", 0.9026, 0.5945, 0.7585], ["Tb", 0.2254, 0.0159, 0.933], ["O", 0.5019, 0.9963, 0.6409], ["Tb", 0.0149, 0.6472, 0.9336], ["O", 0.4968, 0.1809, 0.6966], ["Tb", 0.3066, 0.4699, 0.9366], ["Tb", 0.5778, 0.4134, 0.7388], ["Tb", 0.7012, 0.2365, 0.9321], ["O", 0.5104, 0.0182, 0.962], ["O", 0.661, 0.3296, 0.6413], ["O", 0.2365, 0.2559, 0.6847], ["O", 0.1016, 0.532, 0.7165]]}, "structure_after_r2scan": {"lattice_angstrom": [[9.228, 5.328, 0.0], [-9.228, 5.328, 0.0], [0.0, 0.0, 45.327]], "sites_fractional": [["Si", 0.9965, 0.5061, 0.6052], ["Si", 0.1669, 0.8345, 0.6046], ["Si", 0.0004, 1.0, 0.6041], ["Si", 0.1685, 0.3359, 0.606], ["Si", 0.3351, 0.6696, 0.6061], ["Si", 0.3328, 0.1656, 0.6034], ["Si", 0.5001, 0.5038, 0.6029], ["Si", 0.6698, 0.835, 0.6047], ["Si", 0.4993, 0.9984, 0.6059], ["Si", 0.6656, 0.3324, 0.6047], ["Si", 0.8319, 0.6655, 0.6032], ["Si", 0.8326, 0.1664, 0.6053], ["C", 0.1669, 0.6672, 0.5916], ["C", 0.3335, 0.9994, 0.5906], ["C", 0.1663, 0.1691, 0.591], ["C", 0.3316, 0.5015, 0.5911], ["C", 0.5012, 0.8334, 0.5914], ["C", 0.5001, 0.3347, 0.5908], ["C", 0.6681, 0.6685, 0.5901], ["C", 0.8349, 0.002, 0.5907], ["C", 0.6663, 0.1666, 0.5912], ["C", 0.8309, 0.4987, 0.5902], ["C", 0.9996, 0.8329, 0.5906], ["C", 0.0007, 0.3375, 0.5933], ["Si", 0.1669, 0.6666, 0.5495], ["Si", 0.3335, 0.9995, 0.5491], ["Si", 0.1664, 0.1674, 0.5492], ["Si", 0.3325, 0.5002, 0.5493], ["Si", 0.5001, 0.8332, 0.5496], ["Si", 0.5002, 0.3333, 0.549], ["Si", 0.6671, 0.6672, 0.5487], ["Si", 0.8333, 0.0002, 0.5492], ["Si", 0.6663, 0.1663, 0.5494], ["Si", 0.8328, 0.4993, 0.5488], ["Si", 1.0, 0.8333, 0.549], ["Si", 0.0003, 0.3344, 0.5499], ["C", 0.1667, 0.5, 0.5353], ["C", 0.3333, 0.8333, 0.5353], ["C", 0.1667, 1.0, 0.5353], ["C", 0.3333, 0.3333, 0.5353], ["C", 0.5, 0.6667, 0.5353], ["C", 0.5, 0.1667, 0.5353], ["C", 0.6667, 0.5, 0.5353], ["C", 0.8333, 0.8333, 0.5353], ["C", 0.6667, 1.0, 0.5353], ["C", 0.8333, 0.3333, 0.5353], ["C", 0.0, 0.6667, 0.5353], ["C", 0.0, 0.1667, 0.5353], ["Si", 0.1667, 0.5, 0.4935], ["Si", 0.3333, 0.8333, 0.4935], ["Si", 0.1667, 1.0, 0.4935], ["Si", 0.3333, 0.3333, 0.4935], ["Si", 0.5, 0.6667, 0.4935], ["Si", 0.5, 0.1667, 0.4935], ["Si", 0.6667, 0.5, 0.4935], ["Si", 0.8333, 0.8333, 0.4935], ["Si", 0.6667, 1.0, 0.4935], ["Si", 0.8333, 0.3333, 0.4935], ["Si", 0.0, 0.6667, 0.4935], ["Si", 0.0, 0.1667, 0.4935], ["C", 0.1667, 0.6667, 0.4796], ["C", 0.3333, 0.0, 0.4796], ["C", 0.1667, 0.1667, 0.4796], ["C", 0.3333, 0.5, 0.4796], ["C", 0.5, 0.8333, 0.4796], ["C", 0.5, 0.3333, 0.4796], ["C", 0.6667, 0.6667, 0.4796], ["C", 0.8333, 0.0, 0.4796], ["C", 0.6667, 0.1667, 0.4796], ["C", 0.8333, 0.5, 0.4796], ["C", 0.0, 0.8333, 0.4796], ["C", 0.0, 0.3333, 0.4796], ["Si", 0.1667, 0.6667, 0.4379], ["Si", 0.3333, 0.0, 0.4379], ["Si", 0.1667, 0.1667, 0.4379], ["Si", 0.3333, 0.5, 0.4379], ["Si", 0.5, 0.8333, 0.4379], ["Si", 0.5, 0.3333, 0.4379], ["Si", 0.6667, 0.6667, 0.4379], ["Si", 0.8333, 0.0, 0.4379], ["Si", 0.6667, 0.1667, 0.4379], ["Si", 0.8333, 0.5, 0.4379], ["Si", 0.0, 0.8333, 0.4379], ["Si", 0.0, 0.3333, 0.4379], ["C", 1.0, 0.5, 0.4242], ["C", 0.1667, 0.8333, 0.4242], ["C", 0.0, 0.0, 0.4242], ["C", 0.1667, 0.3333, 0.4242], ["C", 0.3333, 0.6667, 0.4242], ["C", 0.3333, 0.1667, 0.4242], ["C", 0.5, 0.5, 0.4242], ["C", 0.6667, 0.8333, 0.4242], ["C", 0.5, 1.0, 0.4242], ["C", 0.6667, 0.3333, 0.4242], ["C", 0.8333, 0.6667, 0.4242], ["C", 0.8333, 0.1667, 0.4242], ["Si", 1.0, 0.5, 0.3824], ["Si", 0.1667, 0.8333, 0.3824], ["Si", 0.0, 0.0, 0.3824], ["Si", 0.1667, 0.3333, 0.3824], ["Si", 0.3333, 0.6667, 0.3824], ["Si", 0.3333, 0.1667, 0.3824], ["Si", 0.5, 0.5, 0.3824], ["Si", 0.6667, 0.8333, 0.3824], ["Si", 0.5, 1.0, 0.3824], ["Si", 0.6667, 0.3333, 0.3824], ["Si", 0.8333, 0.6667, 0.3824], ["Si", 0.8333, 0.1667, 0.3824], ["C", 0.1667, 0.6667, 0.3685], ["C", 0.3333, 0.0, 0.3685], ["C", 0.1667, 0.1667, 0.3685], ["C", 0.3333, 0.5, 0.3685], ["C", 0.5, 0.8333, 0.3685], ["C", 0.5, 0.3333, 0.3685], ["C", 0.6667, 0.6667, 0.3685], ["C", 0.8333, 0.0, 0.3685], ["C", 0.6667, 0.1667, 0.3685], ["C", 0.8333, 0.5, 0.3685], ["C", 0.0, 0.8333, 0.3685], ["C", 0.0, 0.3333, 0.3685], ["H", 0.1667, 0.6667, 0.3449], ["H", 0.3333, 0.0, 0.3449], ["H", 0.1667, 0.1667, 0.3449], ["H", 0.3333, 0.5, 0.3449], ["H", 0.5, 0.8333, 0.3449], ["H", 0.5, 0.3333, 0.3449], ["H", 0.6667, 0.6667, 0.3449], ["H", 0.8333, 0.0, 0.3449], ["H", 0.6667, 0.1667, 0.3449], ["H", 0.8333, 0.5, 0.3449], ["H", 0.0, 0.8333, 0.3449], ["H", 0.0, 0.3333, 0.3449], ["Si", 0.0005, 0.4969, 0.0003], ["Si", 0.1662, 0.8326, 0.0004], ["Si", 0.0038, 0.9985, 0.9993], ["Si", 0.1592, 0.3246, 0.0011], ["Si", 0.3315, 0.6653, 0.9989], ["Si", 0.3347, 0.1683, 0.0004], ["Si", 0.4987, 0.4972, 0.9996], ["Si", 0.6665, 0.8317, 0.9977], ["Si", 0.5005, 0.0041, 0.9989], ["Si", 0.6669, 0.3373, 0.0006], ["Si", 0.8373, 0.6653, 0.9999], ["Si", 0.8304, 0.1676, 0.0002], ["C", 0.1674, 0.6662, 0.0136], ["C", 0.3335, 0.9997, 0.0136], ["C", 0.1663, 0.1639, 0.0146], ["C", 0.3304, 0.4972, 0.0127], ["C", 0.5005, 0.8338, 0.012], ["C", 0.4998, 0.3344, 0.0144], ["C", 0.6675, 0.666, 0.0124], ["C", 0.8336, 0.9989, 0.0119], ["C", 0.6652, 0.1677, 0.0139], ["C", 0.8356, 0.5005, 0.0143], ["C", 0.0001, 0.8325, 0.014], ["C", 0.9974, 0.3305, 0.0146], ["Si", 0.167, 0.6666, 0.0553], ["Si", 0.3335, 0.9998, 0.0553], ["Si", 0.1664, 0.1658, 0.0557], ["Si", 0.3326, 0.4993, 0.0551], ["Si", 0.5001, 0.8336, 0.0547], ["Si", 0.4998, 0.3336, 0.0556], ["Si", 0.667, 0.6666, 0.0549], ["Si", 0.8333, 0.9994, 0.0547], ["Si", 0.6662, 0.1668, 0.0554], ["Si", 0.8338, 0.5002, 0.0556], ["Si", 0.9999, 0.8332, 0.0555], ["Si", 0.9992, 0.3327, 0.0558], ["C", 0.1667, 0.5, 0.0693], ["C", 0.3333, 0.8333, 0.0693], ["C", 0.1667, 1.0, 0.0693], ["C", 0.3333, 0.3333, 0.0693], ["C", 0.5, 0.6667, 0.0693], ["C", 0.5, 0.1667, 0.0693], ["C", 0.6667, 0.5, 0.0693], ["C", 0.8333, 0.8333, 0.0693], ["C", 0.6667, 1.0, 0.0693], ["C", 0.8333, 0.3333, 0.0693], ["C", 0.0, 0.6667, 0.0693], ["C", 0.0, 0.1667, 0.0693], ["Si", 0.1667, 0.5, 0.1111], ["Si", 0.3333, 0.8333, 0.1111], ["Si", 0.1667, 1.0, 0.1111], ["Si", 0.3333, 0.3333, 0.1111], ["Si", 0.5, 0.6667, 0.1111], ["Si", 0.5, 0.1667, 0.1111], ["Si", 0.6667, 0.5, 0.1111], ["Si", 0.8333, 0.8333, 0.1111], ["Si", 0.6667, 1.0, 0.1111], ["Si", 0.8333, 0.3333, 0.1111], ["Si", 0.0, 0.6667, 0.1111], ["Si", 0.0, 0.1667, 0.1111], ["C", 0.1667, 0.6667, 0.125], ["C", 0.3333, 0.0, 0.125], ["C", 0.1667, 0.1667, 0.125], ["C", 0.3333, 0.5, 0.125], ["C", 0.5, 0.8333, 0.125], ["C", 0.5, 0.3333, 0.125], ["C", 0.6667, 0.6667, 0.125], ["C", 0.8333, 0.0, 0.125], ["C", 0.6667, 0.1667, 0.125], ["C", 0.8333, 0.5, 0.125], ["C", 0.0, 0.8333, 0.125], ["C", 0.0, 0.3333, 0.125], ["Si", 0.1667, 0.6667, 0.1667], ["Si", 0.3333, 0.0, 0.1667], ["Si", 0.1667, 0.1667, 0.1667], ["Si", 0.3333, 0.5, 0.1667], ["Si", 0.5, 0.8333, 0.1667], ["Si", 0.5, 0.3333, 0.1667], ["Si", 0.6667, 0.6667, 0.1667], ["Si", 0.8333, 0.0, 0.1667], ["Si", 0.6667, 0.1667, 0.1667], ["Si", 0.8333, 0.5, 0.1667], ["Si", 0.0, 0.8333, 0.1667], ["Si", 0.0, 0.3333, 0.1667], ["C", 1.0, 0.5, 0.1804], ["C", 0.1667, 0.8333, 0.1804], ["C", 0.0, 0.0, 0.1804], ["C", 0.1667, 0.3333, 0.1804], ["C", 0.3333, 0.6667, 0.1804], ["C", 0.3333, 0.1667, 0.1804], ["C", 0.5, 0.5, 0.1804], ["C", 0.6667, 0.8333, 0.1804], ["C", 0.5, 1.0, 0.1804], ["C", 0.6667, 0.3333, 0.1804], ["C", 0.8333, 0.6667, 0.1804], ["C", 0.8333, 0.1667, 0.1804], ["Si", 1.0, 0.5, 0.2222], ["Si", 0.1667, 0.8333, 0.2222], ["Si", 0.0, 0.0, 0.2222], ["Si", 0.1667, 0.3333, 0.2222], ["Si", 0.3333, 0.6667, 0.2222], ["Si", 0.3333, 0.1667, 0.2222], ["Si", 0.5, 0.5, 0.2222], ["Si", 0.6667, 0.8333, 0.2222], ["Si", 0.5, 1.0, 0.2222], ["Si", 0.6667, 0.3333, 0.2222], ["Si", 0.8333, 0.6667, 0.2222], ["Si", 0.8333, 0.1667, 0.2222], ["C", 0.1667, 0.6667, 0.2361], ["C", 0.3333, 0.0, 0.2361], ["C", 0.1667, 0.1667, 0.2361], ["C", 0.3333, 0.5, 0.2361], ["C", 0.5, 0.8333, 0.2361], ["C", 0.5, 0.3333, 0.2361], ["C", 0.6667, 0.6667, 0.2361], ["C", 0.8333, 0.0, 0.2361], ["C", 0.6667, 0.1667, 0.2361], ["C", 0.8333, 0.5, 0.2361], ["C", 0.0, 0.8333, 0.2361], ["C", 0.0, 0.3333, 0.2361], ["H", 0.1667, 0.6667, 0.2597], ["H", 0.3333, 0.0, 0.2597], ["H", 0.1667, 0.1667, 0.2597], ["H", 0.3333, 0.5, 0.2597], ["H", 0.5, 0.8333, 0.2597], ["H", 0.5, 0.3333, 0.2597], ["H", 0.6667, 0.6667, 0.2597], ["H", 0.8333, 0.0, 0.2597], ["H", 0.6667, 0.1667, 0.2597], ["H", 0.8333, 0.5, 0.2597], ["H", 0.0, 0.8333, 0.2597], ["H", 0.0, 0.3333, 0.2597], ["O", 0.9152, 0.3643, 0.7959], ["Tb", 0.7171, 0.9601, 0.7414], ["Tb", 0.9912, 0.6095, 0.8032], ["Tb", 0.18, 0.6822, 0.6757], ["O", 0.4167, 0.3084, 0.8419], ["Tb", 0.2198, 0.7866, 0.8614], ["O", 0.139, 0.3037, 0.9651], ["O", 0.4553, 0.8512, 0.8551], ["O", 0.7111, 0.7984, 0.8548], ["O", 0.8124, 0.1661, 0.7051], ["O", 0.1467, 0.9429, 0.7551], ["O", 0.4698, 0.1686, 0.9065], ["O", 0.6726, 0.2642, 0.7537], ["O", 0.83, 0.161, 0.6414], ["Tb", 0.458, 0.1389, 0.8553], ["O", 0.8802, 0.4082, 0.9043], ["O", 0.6816, 0.8334, 0.6407], ["O", 0.5585, 0.5198, 0.6997], ["Tb", 0.1736, 0.0036, 0.6701], ["Tb", 0.4678, 0.6463, 0.8593], ["O", 0.6997, 0.2393, 0.8518], ["O", 0.9519, 0.1433, 0.8538], ["O", 0.3338, 0.6625, 0.9621], ["O", 0.2232, 0.7852, 0.8092], ["Tb", 0.7827, 0.4888, 0.8717], ["O", 0.005, 0.998, 0.6402], ["Tb", 0.4885, 0.3449, 0.6673], ["Tb", 0.4625, 0.8645, 0.8001], ["O", 0.4867, 0.6512, 0.8091], ["O", 0.4496, 0.081, 0.8079], ["O", 0.0173, 0.0003, 0.9628], ["O", 0.3354, 0.1715, 0.9649], ["Tb", 0.6552, 0.1571, 0.6707], ["O", 0.8241, 0.1711, 0.9638], ["O", 0.0061, 0.4938, 0.9646], ["O", 0.002, 0.9813, 0.7047], ["Tb", 0.3892, 0.0329, 0.7359], ["Tb", 0.0076, 0.3743, 0.8692], ["O", 0.8724, 0.6945, 0.8979], ["O", 0.8478, 0.6654, 0.9632], ["O", 0.3319, 0.1634, 0.6393], ["Tb", 0.5197, 0.6749, 0.6723], ["O", 0.2107, 0.9926, 0.8555], ["Tb", 0.706, 0.0139, 0.8596], ["B", 0.2138, 0.3508, 0.6717], ["O", 0.06, 0.0346, 0.9012], ["O", 0.9298, 0.152, 0.7559], ["Tb", 0.668, 0.3065, 0.8008], ["Tb", 0.1368, 0.1591, 0.7394], ["Tb", 0.6768, 0.6442, 0.9338], ["Tb", 0.1917, 0.9886, 0.8024], ["Tb", 0.9013, 0.3456, 0.742], ["O", 0.1629, 0.8317, 0.6407], ["Tb", 0.721, 0.6945, 0.8006], ["Tb", 0.9373, 0.1711, 0.8031], ["Tb", 0.2001, 0.2283, 0.8702], ["O", 0.6598, 0.822, 0.9605], ["Tb", 0.9408, 0.8731, 0.8663], ["O", 0.2023, 0.3976, 0.7402], ["Tb", 0.8508, 0.007, 0.6724], ["O", 0.0231, 0.5804, 0.8543], ["O", 0.6988, 0.0314, 0.9079], ["O", 0.1537, 0.1816, 0.7977], ["O", 0.9665, 0.8198, 0.8176], ["O", 0.242, 0.4426, 0.8481], ["O", 0.6059, 0.428, 0.9058], ["O", 0.8332, 0.6522, 0.6398], ["O", 0.5004, 0.5141, 0.6387], ["O", 0.7067, 0.0029, 0.8074], ["O", 0.9477, 0.6476, 0.6845], ["B", 0.1871, 0.4698, 0.7176], ["O", 0.3649, 0.2266, 0.7505], ["O", 0.2456, 0.8845, 0.7009], ["O", 0.4825, 0.6511, 0.9081], ["O", 0.6544, 0.866, 0.6983], ["O", 0.2367, 0.8061, 0.909], ["O", 0.3478, 0.3019, 0.909], ["O", 0.7719, 0.5264, 0.8239], ["O", 0.7867, 0.8005, 0.757], ["O", 0.1595, 0.8307, 0.9641], ["O", 0.5727, 0.46, 0.784], ["Tb", 0.9667, 0.1339, 0.9348], ["O", 0.4965, 0.4999, 0.963], ["Tb", 0.359, 0.3983, 0.8025], ["Tb", 0.9543, 0.7722, 0.731], ["O", 0.2452, 0.4798, 0.6879], ["O", 0.9829, 0.5359, 0.6425], ["O", 0.1136, 0.3289, 0.9043], ["O", 0.4966, 0.9161, 0.7537], ["Tb", 0.4893, 0.8458, 0.9327], ["B", 0.4758, 0.303, 0.9086], ["B", 0.9141, 0.6103, 0.6558], ["O", 0.3371, 0.6733, 0.6425], ["O", 0.1734, 0.3426, 0.643], ["O", 0.6688, 0.3492, 0.9652], ["O", 0.8888, 0.5733, 0.7579], ["Tb", 0.2243, 0.0142, 0.9334], ["O", 0.501, 0.9977, 0.6416], ["Tb", 0.0147, 0.644, 0.9344], ["O", 0.5137, 0.2043, 0.7002], ["Tb", 0.302, 0.463, 0.9366], ["Tb", 0.5789, 0.4014, 0.7379], ["Tb", 0.6949, 0.2271, 0.9329], ["O", 0.5069, 0.0145, 0.9622], ["O", 0.6625, 0.331, 0.6415], ["O", 0.2315, 0.2494, 0.6863], ["O", 0.1053, 0.5349, 0.7186]]}, "definitions": "The barrier for holes is the channel's valence edge less the insulator's, and that for electrons is the insulator's conduction edge less the channel's. By our own rule, the glass's valence edge passes over one filled level for every 20 anions, which in oxides usually puts it 0.2 to 0.7 eV under the highest, and with nitrogen can put it further. Its conduction edge passes over up to as many empty levels that are spread over fewer than ten atoms.", "run_times": ["r²SCAN and HSE06 on the channel's crystal in our DFT code (8 atoms): 8 s on 16 vCPUs (Intel Xeon).", "melt, quench and vibrations of the glass with PET-MAD, 6 runs (100 atoms): 2,449 to 4,213 s each on 4 vCPUs (AMD EPYC).", "r²SCAN relaxation of the glass in our DFT code, 6 runs (100 atoms): 281 to 670 s each on 16 vCPUs (Intel Xeon).", "levels of the glass in our DFT code, once with HSE06 and twice with dielectric-dependent PBE0, 6 runs (100 atoms): 306 to 444 s each on 16 vCPUs (Intel Xeon).", "melt and quench of the insulator on the channel with PET-MAD, 10 runs (275 atoms): 1,214 to 2,626 s each on 16 vCPUs (AMD EPYC).", "r²SCAN relaxation of the stack in our DFT code, 10 runs (371 atoms): 246 to 550 s each on 16 vCPUs (Intel Xeon)."]}